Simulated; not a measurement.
{"formula": "MgTi2S4", "space_group": "C2/m", "property": "band gap", "method": {"name": "HSE06, without phonons or spin–orbit coupling", "program": "dft", "known_error": "In our tests on 44 magnetic insulators of 3d metals, HSE06 missed the measured gap, mostly an edge of absorption, by 0.7 eV on average, and was usually too wide."}, "notes": ["The least direct gap is taken within one spin.", "HSE06's band edges were sought on its k-mesh, at points where the ground state's bands lie at or near their edges, and where its own levels pointed to a narrower gap. So a place that symmetry doesn't fix is usually taken from those bands, and is only rough.", "HSE06 can hold up moments and open a false gap in a compound that is really a metal, as many with one d electron or a mixed valence are.", "Coordinates of k are in the reciprocal axes of the conventional cell.", "The remaining notes are on the crystal's structure and ground state.", "Without a U, r²SCAN can turn an insulating sulfide or selenide with moments into a metal, as r²SCAN did GaV₄S₈ in our tests, though most such metals had no gap in HSE06 either.", "r²SCAN can give a metal moments that are too large, or that the real one lacks, and can choose the wrong order."], "caution": "Some of these results are doubtful; see the notes after them.", "structure": {"cell": {"a": 13.308, "b": 3.504, "c": 6.077, "beta": 114.9}, "sites": [["Mg", "2a", 0, 0, 0], ["Ti", "4i", 0.2592, 0, 0.2899], ["S", "4i", 0.1225, 0, 0.4588], ["S", "4i", 0.3597, 0, 0.0136]], "relaxed_in": "r²SCAN", "starting_structure": "a calculated one from the Alexandria database"}, "values": {"band_gap_eV": 0.84, "gap_type": "indirect", "valence_top_at": "near k = (0.6, 0.11, −0.6)", "conduction_bottom_at": "Γ", "least_direct_gap_eV": 1.16, "least_direct_gap_at": "near k = (1.02, 0, −0.13)", "sizes_of_the_largest_moments_within_atomic_spheres_μB": {"Ti": 0.77}}, "ground_state": {"method": "r²SCAN", "program": "dft", "energy_above_hull_meV_per_atom": 35, "band_gap_eV": 0.0, "magnetic_order": "ferromagnetic", "kind_of_order_is_decided_in_this_method": false}, "notes_on_the_results": {"notes": ["Both edges belong to the majority spin.", "HSE06's state is the lower of two that were found with the d or f orbitals filled differently, by 3 meV per atom.", "The structure was relaxed as a metal's, since r²SCAN leaves it no gap.", "The remaining notes are on the crystal's structure and ground state.", "Learned potentials relaxed some other structures of this formula and put them higher, and DFT didn't calculate them, so one may still be lower.", "The magnetic order is undecided, since the lowest states are too close to rank with confidence."]}, "run_times": {"this_property": ["HSE06 single point with band energies, 4 runs (7 atoms, 135 k-points, spin-polarised): from 43 s (bands at 13 k-points) to 58 s (bands at 14 k-points) on 16 vCPUs (AMD EPYC), summing to 3.5 min.", "PBEsol+U single point, 2 runs (7 atoms, 30 k-points, spin-polarised): 5 to 7 s each on 4 vCPUs (AMD EPYC).", "PBEsol+U search for the lowest filling of the orbitals (7 atoms, 30 k-points, spin-polarised, light settings): 56 s on 4 vCPUs (AMD EPYC).", "Together these used 60 vCPU-minutes."]}}